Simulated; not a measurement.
{"formula": "UNpNiOs", "space_group": "F-43m", "property": "optical response and colour of a metal", "method": {"name": "r²SCAN", "program": "dft", "known_error": "In our tests on 21 metals, its reflectance near 633 nm missed the measured one by 4 percentage points in the median, but by 19 to 28 in copper, TiN and AuAl₂, and in an earlier test by 38 in VN."}, "notes": ["The spectrum is that of independent particles, without local fields or spin–orbit coupling. The free electrons' damping isn't calculated, but taken as 0.1 eV. The transitions between bands are smeared by 0.1 eV, and their lifetimes, which would smooth peaks and dips, are left out.", "A reflectance is a flat surface's at normal incidence, and the colour is that of its mirror reflection in daylight. They and ε are means over polarisations. The film is free-standing and has that mean ε, and the sunlight is AM1.5G. The sphere is far smaller than the wavelength, and a value for a range is a mean over photon energy.", "The lowest plasmon is taken as the first energy at which ε₁ rises through zero with an ε₂ under 2, or under 5 if that zero is sharp. The strongest peak of energy loss can lie far higher. Over 8 eV ε₁ often grazes zero, so the plasmon can be many eV wide, and another zero could have counted. Its energy hasn't been tested against measurement.", "The remaining notes are on the crystal's structure and ground state.", "A partly filled 5f shell has several states in r²SCAN, and a calculation can end in one that is up to 0.1 eV per atom above the lowest, with another gap and another ranking of the magnetic orders. In our tests, r²SCAN's volumes for metals with moments on uranium, plutonium or americium ran from 6% too small to 15% too large.", "The ground state's moments on uranium and neptunium are the spins alone, without the orbital moments that spin–orbit coupling brings. The real moments on uranium and neptunium, and their order, may be quite different, and in many such metals they vanish.", "DFT can miss strong correlation in the 5f bands of uranium and neptunium, so the real states at the Fermi level may be quite different.", "r²SCAN can give a metal moments that are too large, or that the real one lacks, and can choose the wrong order."], "structure": {"cell": {"a": 6.366}, "sites": [["U", "4a", 0, 0, 0], ["Np", "4c", 0.25, 0.25, 0.25], ["Ni", "4b", 0.5, 0.5, 0.5], ["Os", "4d", 0.75, 0.75, 0.75]], "relaxed_in": "r²SCAN", "starting_structure": "a calculated one from the Open Quantum Materials Database"}, "values": {"unscreened_plasma_energy_of_free_electrons_eV": 1.52, "lowest_plasmon_eV": 15.34, "interband_onset_eV": null, "reflectance_percent": {"450 nm": 60, "550 nm": 64, "633 nm": 66, "650 nm": 65}, "permittivity_at_633_nm": {"ε1": 8.2, "ε2": 51}, "interband_ε2": {"0.5 eV": 40, "0.75 eV": 49, "1 eV": 51, "1.25 eV": 53, "1.5 eV": 53, "2 eV": 49, "3 eV": 31, "5 eV": 14}, "colour_CIELAB": {"L*": 84, "a*": 1, "b*": 3, "C*": 3}, "sunlight_absorbed_by_an_opaque_piece_percent": 36, "daylight_through_a_10_nm_film_percent": 9, "absorption_of_a_small_sphere_in_water_um2_per_um3": {"400 to 700 nm": 7.1, "700 to 1350 nm": 1.9}, "mean_interband_ε2_from_800_to_2500_nm": 50}, "ground_state": {"method": "r²SCAN", "program": "dft", "energy_above_hull_meV_per_atom": 0, "magnetic_order": "antiferromagnetic"}, "notes_on_the_results": {"notes": ["With the transitions between bands, the lowest plasmon lies at 15.34 eV, where the mean ε₁ rises through zero and ε₂, with the free electrons' part, is 0.93.", "Up to 8 eV, the mean ε₂ of the transitions between bands has a local peak of 54 at 1.6 eV. It is already over 1 at 0.3 eV, the lowest energy that is looked at, so no onset is given. A clear window, in which it stays under 1 just above the plasmon, is looked for only where the plasmon lies under 5 eV.", "The absorption of a small sphere of it in water has no strong, clear peak between 0.5 and 5 eV, but rises to 39 μm² per μm³ by 5 eV. The sphere's plasmon needs ε₁ near −3.5 and a small ε₂.", "From 2.21 eV to 2.37 eV, ε₁ is negative for one polarisation and positive for another, and that is the widest of several such stretches. But to count as hyperbolic it has to be larger in size than ε₂ in both, and no such range is 0.05 eV wide. Within that stretch it comes nearest at 2.28 eV, where ε is −0.73 + 38i at 45° from a and 4.2 + 38i at 55° from b.", "These are the figures of the magnetic order that is given, and can change much with that order. The plasma energy and colour can be far off if the moments are false. Correlation, which makes the electrons of a narrow f band heavier, is left out, so the real plasma energies are probably lower. Its magnetic order, with its orbitals, has less symmetry than the structure, and so adds to any difference between polarisations. Domains, or warmth, would average that part out. r²SCAN misplaces the f levels of uranium and Np, so the transitions from or to them are unreliable."]}, "run_times": {"this_property": ["r²SCAN single point with independent-particle optics (8 atoms, 1,728 k-points, 108 empty bands, k·p interpolation between the k-points, spin-polarised): 34 min on 16 vCPUs (Intel Xeon)."]}}